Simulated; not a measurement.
{"formula": "CoNi2Pt6", "space_group": "P-1", "property": "electric field gradients and quadrupole couplings", "method": {"name": "r²SCAN", "program": "our DFT code", "known_error": "These runs use our DFT code's usual PAW data, as the ground state did."}, "notes": ["The gradients are for atoms at rest. Vzz is the tensor's principal value of largest size. A coupling is the size of eQVzz/h, for the isotope's tabulated quadrupole moment Q (Stone, IAEA, INDC(NDS)-0833, 2021). A site's number counts its element's sites in the structure's order.", "Spin–orbit coupling is left out, which can move the gradients at and beside Pt. In our tests it moved some heavy elements' by next to nothing, and Bi's in Bi₂Se₃ by over half.", "The gradients are those of the magnetic state, whose order, uneven filling of the orbitals or slight distortion can give a site a gradient or an asymmetry that the structure's symmetry forbids. Where it makes a site's atoms differ, the largest is given. An NQR line leaves out the hyperfine field of that order, which would split it.", "The remaining notes are on the crystal's structure and ground state.", "r²SCAN puts the magnetic metals Cr, Fe and Co too low in energy beside many of their compounds, so one that has been made can seem unstable, most of all where that element is among its competing phases.", "r²SCAN can give a metal moments that are too large, or that the real one lacks, and can choose the wrong order."], "caution": "Some of these results are doubtful; see the notes after them.", "values": {"sites": {"Co": {"Vzz_1e21_V_per_m2": -3.75, "asymmetry": 0.38, "isotope": "59Co", "quadrupole_coupling_size_MHz": 38.1, "highest_NQR_line_MHz": 8.03}, "Ni": {"Vzz_1e21_V_per_m2": 2.66, "asymmetry": 0.8, "isotope": "61Ni", "quadrupole_coupling_size_MHz": 10.4, "highest_NQR_line_MHz": 5.74}, "Pt1": {"Vzz_1e21_V_per_m2": 1.81, "asymmetry": 0.6, "Vzz_axis": "at 32° to its shortest bond (to Ni)"}, "Pt2": {"Vzz_1e21_V_per_m2": -2.78, "asymmetry": 0.32, "Vzz_axis": "at 86° to its shortest bond (to Ni)"}, "Pt3": {"Vzz_1e21_V_per_m2": 5.07, "asymmetry": 0.58, "Vzz_axis": "at 54° to its shortest bond (to Ni)"}}}, "structure": {"cell": {"a": 4.669, "b": 4.708, "c": 6.073, "alpha": 82.85, "beta": 75.01, "gamma": 79.23}, "sites": [["Co", "1a", 0, 0, 0], ["Ni", "2i", 0.1116, 0.2265, 0.5545], ["Pt", "2i", 0.2156, 0.4546, 0.1179], ["Pt", "2i", 0.3203, 0.6797, 0.6641], ["Pt", "2i", 0.4406, 0.8936, 0.227]], "relaxed_in": "r²SCAN", "starting_structure": "a calculated one from the Alexandria database"}, "ground_state": {"method": "r²SCAN", "program": "our DFT code", "energy_above_hull_meV_per_atom": 45, "magnetic_order": "ferromagnetic"}, "notes_on_the_results": {"notes": ["By Löwdin's projections in our DFT code, Pt1's d orbitals hold 8.99 electrons, and dxy + dx²−y² − (dxz + dyz)/2 − dz² is −0.02, with z along the axis of Vzz; Pt2's d orbitals hold 9.00 electrons, and dxy + dx²−y² − (dxz + dyz)/2 − dz² is +0.02, with z along the axis of Vzz; Pt3's d orbitals hold 9.01 electrons, and dxy + dx²−y² − (dxz + dyz)/2 − dz² is −0.08, with z along the axis of Vzz. These counts move charge from anions to cations, so they compare only between sites with like neighbours, and to about 0.03 electron. A positive imbalance makes Vzz more positive, but uneven p orbitals, which aren't counted, often outweigh it.", "The gradient at Pt1, Pt2 and Pt3 is what is left of large parts that cancel.", "The gradient at Ni is less sure than the known error says. In our repeats of gradients over 0.3 × 10²¹ V/m² that passed our other checks, our DFT code's and VASP's sizes differed by over a quarter at 17 of 48 sites of Ni, against 4% of the sites of most other elements.", "At Co and Ni, a coarser mesh of k-points may change the gradient by up to a quarter, or by 0.04 × 10²¹ V/m² where it is small.", "We haven't compared a gradient at Pt1, Pt2 and Pt3 with measurement, so the known error doesn't cover it.", "Where the asymmetry is near 1, Vzz's sign and axis say little.", "The remaining notes are on the crystal's structure and ground state.", "The crystal lies 45 meV per atom above another structure of this formula, one built by analogy with a form of Fe₂CoPt₆, in space group Fmmm."]}, "run_times": {"this_property": ["Our DFT code, r²SCAN single point with electric field gradients (9 atoms, 3,528 k-points, spin-polarised): 13 min on 60 vCPUs (Intel Xeon).", "Our DFT code, r²SCAN single point with electric field gradients on a coarser k-mesh as a check (9 atoms, 1,680 k-points, spin-polarised): 11 min on 16 vCPUs (Intel Xeon).", "Our DFT code, r²SCAN single point (9 atoms, 756 k-points, spin-polarised): 2.1 min on 16 vCPUs (AMD EPYC).", "Together these used 17 vCPU-hours."]}}